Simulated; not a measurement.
{"formula": "MnIr0.25Pd0.75", "space_group": "P4/mmm", "property": "random alloy", "of": {"alloy": "MnIr1-xPdx", "x": 0.75}, "method": {"name": "r²SCAN on a special quasirandom cell of 64 atoms, at 0 K and without the entropy of mixing", "program": "The DFT code, and icet 4.0 for the arrangement", "known_error": "We have no test on such alloys, and in our tests on eight alloys of two metals, the mixing energy missed the measured or fitted one by 17 meV per atom on average, and by 48 in Cu–Au."}, "notes": ["The cell's spins were started in the antiferromagnetic order that was found for MnPd. No other start was tried, so a lower state may exist, and a real alloy's spins may be disordered. The mixing energy is taken from each end member's own lowest state, which for MnIr is antiferromagnetic.", "In our tests on metals, r²SCAN made strong magnets' moments 14% too large on average, and gave moments to many that have no magnetic order, which can also shift a mixing energy.", "The distances are means over each shared site's 12 nearest atoms.", "The formation energy is relative to antiferromagnetic δ-Mn (lower in r²SCAN than its usual form), fcc Pd (ferromagnetic in r²SCAN, unlike the real metal; the moments lower that metal by about 10 meV per Pd atom) and fcc Ir."], "structure": {"cell": {"a": 2.834, "c": 3.611}, "sites": [["Mn", "1a", 0, 0, 0], [{"Ir": 0.25, "Pd": 0.75}, "1d", 0.5, 0.5, 0.5]], "relaxed_in": "r²SCAN", "starting_structure": "one between the relaxed MnIr and MnPd, both begun in the structure of MnIr, which is a measured one from the Crystallography Open Database"}, "values": {"mixing_energy_meV_per_atom": 19.8, "interaction_parameter_eV_per_shared_site": 0.211, "formation_energy_eV_per_atom": -0.506, "net_spin_moment_μB_per_atom": 0.0, "mean_sizes_of_spin_moments_in_atomic_spheres_μB": {"Mn": 4.02}, "density_g_per_cm3": 10.46, "volume_Å3_per_atom": 14.5, "volume_above_vegards_law_percent": 0.7, "mean_nearest_neighbour_distances_Å": {"Mn–Ir": 2.68, "Mn–Pd": 2.7, "Ir–Ir": 2.8, "Ir–Pd": 2.84, "Pd–Pd": 2.83}}, "ground_state": {"method": "r²SCAN", "program": "dft", "energy_above_hull_meV_per_atom": 20}, "notes_on_the_results": {"notes": ["The mixing energy takes the end members on the cell's own k-points, and would be 19.8 meV per atom with them on their usual meshes. In our tests on small cells of metals, the k-points left errors of up to 4 meV per atom in the mixing energy.", "The structure is the supercell's average, in MnIr's symmetry, and the atoms lie up to 0.06 Å from its sites. A learned potential took the relaxation's first steps, and DFT finished it."]}, "run_times": {"this_property": ["r²SCAN single point, 23 runs (spin-polarised): from 5 s (2 atoms, 360 k-points) to 12 s (4 atoms, 1,458 k-points, light settings) on 4 vCPUs, summing to 3.2 min.", "r²SCAN single point (8 atoms, 800 k-points, spin-polarised, light settings): 12 s on 16 vCPUs (AMD EPYC).", "r²SCAN relaxation, 7 runs (spin-polarised): from 9 s (2 atoms, 3,168 k-points, 5 steps) to 25 s (2 atoms, 7,260 k-points, 4 steps) on 4 vCPUs, summing to 1.8 min.", "r²SCAN relaxation, 6 runs (spin-polarised): from 12 s (8 atoms, 375 k-points, 2 steps) to 22 s (8 atoms, 375 k-points, 7 steps) on 16 vCPUs (AMD EPYC), summing to 92 s.", "r²SCAN single point (2 atoms, 2,560 k-points, spin-polarised, light settings): 8 s on 4 vCPUs (AMD EPYC).", "r²SCAN single point with band energies (4 atoms, 3,744 k-points, bands at 354 k-points, spin-polarised): 6 s on 16 vCPUs (AMD EPYC).", "r²SCAN single point with density of states (4 atoms, 2,662 k-points, spin-polarised): 16 s on 4 vCPUs (AMD EPYC).", "r²SCAN+SOC single point with density of states (4 atoms, 2,662 k-points): 66 s on 16 vCPUs (AMD EPYC).", "The learned potential PET-OMat, first guess at the structure, which DFT may not use (2 atoms): 7 s on 4 vCPUs (Intel Xeon).", "r²SCAN single point, 25 runs (spin-polarised): from 5 s (2 atoms, 360 k-points) to 64 s (4 atoms, 1,920 k-points) on 4 vCPUs (AMD EPYC), summing to 6.0 min.", "r²SCAN single point (64 atoms, 120 k-points, spin-polarised): 9.4 min on 16 vCPUs (AMD EPYC).", "r²SCAN relaxation, 7 runs (spin-polarised): from 11 s (4 atoms, 640 k-points, 4 steps) to 23 s (2 atoms, 2,880 k-points, 6 steps) on 4 vCPUs (AMD EPYC), summing to 1.9 min.", "r²SCAN relaxation, 7 runs (spin-polarised): from 11 s (4 atoms, 640 k-points, 6 steps) to 10 min (64 atoms, 4×4×4 k-mesh, 7 steps) on 16 vCPUs (AMD EPYC), summing to 12 min.", "r²SCAN single point with band energies (4 atoms, 3,528 k-points, bands at 328 k-points, spin-polarised): 9 s on 16 vCPUs (AMD EPYC).", "The learned potential PET-OMat, relaxations of the shaken end members, with the choice of their supercell (64 atoms): 16 s on 4 vCPUs (Intel Xeon).", "icet and the learned potential PET-OMat, search for a special quasirandom structure, and its relaxation to start DFT from (64 atoms): 23 s on 4 vCPUs (Intel Xeon).", "Together these used 7.5 vCPU-hours.", "Of these, the runs added for a random alloy's supercell (methods run: r²SCAN, a learned potential) used 7.2 vCPU-hours.", "A calculation may also rest on runs that weren't added for it.", "Its runs, timed or not, include those on its pure end members."]}}